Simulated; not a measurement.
{"material": "PtSn₂ on Ge(110)", "family": "metallic compounds on silicon and germanium", "design": {"semiconductor": "Ge", "face": "(110)", "contact": "PtSn2"}, "name": "PtSn₂ on Ge(110)", "semiconductor": "Ge", "semiconductor_face": "(110)", "contact": "PtSn2", "contact_structure": "relaxed from COD 1539835", "contact_space_group": "Fm-3m", "spin": "none, so any magnetic order is left out", "terminating_element": null, "segregated_element": null, "method": "Periodic cells of alternating semiconductor and contact, each with two interfaces and its own orientation of the contact, which takes the strain. The learned potential PET-MAD chose each cell's endings and arrangement. Our DFT code then relaxed all but the semiconductor's middle in r²SCAN (PAW, 480 eV). A barrier joins r²SCAN's Fermi level to the bulk's HSE06 band edges through the electrostatic potential in that middle, with spin–orbit coupling in the valence edge. It and the interface energy are means of the cell's two interfaces. The interface energy is against the bulk semiconductor and the strained contact, whose strain energy is the learned potential's, at the chemical potentials given, which are in the middle of any range that is left free, and against the pure element for any added atoms. That with no reservoir has each cell at the potentials that favour it least, of those that the two crystals allow. A relaxation has settled once its forces are under 0.12 eV/Å and the next step promises under 0.03 eV, or once they are under 0.35 eV/Å and two steps have gained under 0.03 eV.", "check_against_measurements": {"summary": "This method failed its comparison with measurements on such contacts. Against published barriers of 12 compound contacts on Si and Ge, half of them sputtered nitrides and most with one reading, it was 0.30 eV off (root mean square). The difference between two contacts was 0.36 eV off, which is worse than the 0.26 eV of predicting none, and had the right sign in only 7 of 18 pairs that differ by 0.2 eV or more. Three of the nitrides, including the worst miss, had an amorphous layer at the interface, which the calculation lacks, but it fails without them too. SiGe and interface energies are unchecked. So these values are this method's, and aren't known to be a real contact's.", "properties": {}}, "known_limit": "In the comparison with measurements, six of the seven contacts on Ge whose electron barriers were calculated under 0.35 eV measure 0.49 to 0.60 eV. So a low calculated electron barrier on Ge, or a high one for holes, is probably not a real contact's.", "notes": ["every interface is clean and at 0 K; the search lets the outer 3 to 4 Å of each crystal mix, which for a reactive metal can take up most or all of the contact, as that may be only 11 Å thick", "the search is short and can miss the lowest arrangement, and the barriers have no image lowering or band bending", "the k-mesh is shifted to leave out the zone's centre, so states at a band's very edge aren't sampled; a negative barrier means that the Fermi level lies in the band, and its size is rough", "VASP supplied the band edges' small steps from the k-mesh to the true extrema, and the spin–orbit shift"], "caution": "Some of these results are doubtful; see the notes after them.", "electron_barrier_eV": 0.65, "hole_barrier_eV": 0.01, "hse06_band_gap_eV": 0.65, "interface_energy_J_per_m2": 0.71, "interface_energy_with_no_reservoir_J_per_m2": 0.83, "values_are": "means over the cells", "cells_without_a_result": 0, "barrier_standard_error_eV": 0.1, "barrier_standard_error_is": "from the 0.14 eV by which such a contact's cells usually scatter", "chemical_potentials_against_the_elements_eV": {"Ge": 0.0, "Pt": -0.78, "Sn": -0.39}, "cells": [{"contact_face": "(110)", "contact_strains_percent": [1.1, 1.1], "area_angstrom2": 91.1, "formula": "Ge104Pt18Sn33", "electron_barrier_eV": 0.59, "hole_barrier_eV": 0.06, "interface_energy_J_per_m2": 0.68, "k_mesh": [4, 2, 1], "largest_force_eV_per_angstrom": 0.05, "relaxation_settled": true, "thickest_mixed_layer_angstrom": 0.0, "contact_atoms": 51, "contact_atoms_over_3.6_angstrom_from_the_semiconductors": 36, "structure_from_the_learned_potential": {"lattice_angstrom": [[8.027, 0.0, 0.0], [0.0, 11.351, 0.0], [2.661, -3.88, 39.523]], "species": ["Sn", "Sn", "Sn", "Pt", "Sn", "Sn", "Pt", "Sn", "Pt", "Sn", "Pt", "Pt", "Sn", "Sn", "Sn", "Sn", "Pt", "Ge", "Ge", "Ge", "Ge", "Ge", "Ge", "Ge", "Ge", "Ge", "Ge", "Ge", "Ge", "Ge", "Ge", "Ge", "Ge", "Ge", "Ge", "Ge", "Ge", "Ge", "Ge", "Ge", "Ge", "Ge", "Ge", "Ge", "Ge", "Ge", "Ge", "Ge", "Ge", "Ge", "Ge", "Ge", "Ge", "Ge", "Ge", "Ge", "Ge", "Ge", "Ge", "Ge", "Ge", "Ge", "Ge", "Ge", "Ge", "Ge", "Ge", "Ge", "Ge", "Ge", "Ge", "Ge", "Ge", "Ge", "Ge", "Ge", "Ge", "Ge", "Ge", "Ge", "Ge", "Ge", "Ge", "Ge", "Ge", "Ge", "Ge", "Ge", "Ge", "Ge", "Ge", "Ge", "Ge", "Ge", "Ge", "Ge", "Ge", "Ge", "Ge", "Ge", "Ge", "Ge", "Ge", "Ge", "Ge", "Ge", "Ge", "Ge", "Ge", "Ge", "Ge", "Ge", "Ge", "Ge", "Ge", "Ge", "Ge", "Ge", "Ge", "Ge", "Ge", "Pt", "Sn", "Sn", "Sn", "Sn", "Pt", "Pt", "Pt", "Sn", "Sn", "Sn", "Pt", "Pt", "Sn", "Sn", "Sn", "Sn", "Sn", "Sn", "Sn", "Sn", "Sn", "Pt", "Pt", "Pt", "Sn", "Sn", "Sn", "Sn", "Sn", "Sn", "Pt", "Pt", "Pt"], "cartesian_positions_angstrom": [[2.258, 7.297, -16.692], [7.593, 11.205, -16.472], [5.009, 3.616, -16.477], [2.422, 4.577, -16.636], [4.951, 9.286, -16.432], [7.801, 5.368, -16.417], [7.571, 8.238, -16.479], [2.17, 1.88, -16.218], [4.968, 0.823, -16.352], [1.075, 9.355, -14.595], [3.445, 8.187, -14.421], [6.357, 4.626, -14.328], [6.603, 1.84, -14.274], [3.601, 5.487, -14.319], [6.148, 7.315, -14.25], [3.672, 11.205, -14.161], [1.045, 0.679, -13.996], [1.634, 2.532, -12.332], [7.818, 4.273, -12.28], [3.71, 4.0, -12.111], [2.318, 8.515, -12.063], [0.36, 10.208, -12.058], [6.352, 8.728, -12.005], [5.853, 2.784, -11.924], [4.259, 10.01, -11.868], [8.014, 5.62, -10.192], [3.993, 5.608, -10.177], [6.049, 7.09, -10.144], [2.006, 7.036, -10.115], [1.971, 1.516, -10.055], [0.048, 0.039, -9.924], [6.027, 1.397, -9.924], [3.987, 0.088, -9.919], [2.004, 8.458, -8.068], [0.013, 4.309, -8.074], [5.998, 8.467, -8.066], [4.036, 4.297, -8.062], [2.018, 2.886, -8.026], [3.992, 9.91, -8.01], [8.022, 9.88, -8.007], [6.044, 2.878, -7.993], [6.02, 7.095, -6.02], [6.02, 1.419, -6.02], [2.007, 7.095, -6.02], [2.007, 1.419, -6.02], [0.0, 0.0, -6.02], [0.0, 5.676, -6.02], [4.013, 0.0, -6.02], [4.013, 5.676, -6.02], [0.0, 9.932, -4.013], [0.0, 4.257, -4.013], [4.013, 9.932, -4.013], [4.013, 4.257, -4.013], [2.007, 2.838, -4.013], [2.007, 8.514, -4.013], [6.02, 2.838, -4.013], [6.02, 8.514, -4.013], [2.007, 1.419, -2.007], [2.007, 7.095, -2.007], [6.02, 1.419, -2.007], [6.02, 7.095, -2.007], [4.013, 5.676, -2.007], [4.013, 0.0, -2.007], [0.0, 5.676, -2.007], [0.0, 0.0, -2.007], [4.013, 4.257, 0.0], [4.013, 9.932, 0.0], [0.0, 4.257, 0.0], [0.0, 9.932, 0.0], [6.02, 8.514, 0.0], [6.02, 2.838, 0.0], [2.007, 8.514, 0.0], [2.007, 2.838, 0.0], [6.02, 7.095, 2.007], [6.02, 1.419, 2.007], [2.007, 7.095, 2.007], [2.007, 1.419, 2.007], [0.0, 0.0, 2.007], [0.0, 5.676, 2.007], [4.013, 0.0, 2.007], [4.013, 5.676, 2.007], [0.0, 9.932, 4.013], [0.0, 4.257, 4.013], [4.013, 9.932, 4.013], [4.013, 4.257, 4.013], [2.007, 2.838, 4.013], [2.007, 8.514, 4.013], [6.02, 2.838, 4.013], [6.02, 8.514, 4.013], [2.007, 1.419, 6.02], [2.007, 7.095, 6.02], [6.02, 1.419, 6.02], [6.02, 7.095, 6.02], [4.013, 5.676, 6.02], [4.013, 0.0, 6.02], [0.0, 5.676, 6.02], [0.0, 0.0, 6.02], [8.0, 9.903, 8.006], [2.028, 2.865, 8.006], [4.004, 9.891, 8.022], [6.024, 2.88, 8.021], [0.016, 4.297, 8.063], [1.985, 8.471, 8.063], [4.021, 4.306, 8.066], [6.006, 8.463, 8.067], [7.991, 0.07, 9.918], [2.037, 1.344, 9.92], [4.067, 11.294, 10.023], [5.962, 1.473, 10.021], [7.986, 5.656, 10.152], [2.04, 7.113, 10.153], [4.018, 5.655, 10.154], [6.007, 7.11, 10.155], [0.158, 9.962, 11.868], [1.837, 2.796, 11.873], [7.718, 3.997, 12.023], [2.309, 8.77, 12.024], [3.833, 4.253, 12.19], [6.188, 8.505, 12.195], [4.364, 10.246, 12.264], [5.666, 2.519, 12.266], [5.017, 0.708, 13.928], [2.326, 7.257, 14.192], [7.709, 5.51, 14.195], [7.51, 11.036, 14.173], [2.528, 1.732, 14.175], [7.667, 8.203, 14.214], [2.361, 4.561, 14.214], [1.011, 0.703, 16.194], [3.841, 10.857, 16.063], [6.19, 1.901, 16.065], [6.208, 7.439, 16.291], [6.437, 4.622, 16.429], [3.578, 8.143, 16.443], [3.803, 5.329, 16.3], [0.971, 3.531, 16.324], [1.014, 9.22, 16.331], [2.274, 7.264, 18.634], [5.018, 3.531, 18.567], [7.652, 11.153, 18.41], [7.723, 5.537, 18.622], [2.399, 1.58, 18.424], [4.977, 9.223, 18.593], [2.349, 4.431, 18.564], [5.025, 0.7, 18.362], [7.627, 8.327, 18.59], [6.264, 7.397, 20.913], [0.976, 3.452, 20.776], [3.688, 11.093, 20.718], [3.642, 5.437, 20.819], [6.417, 1.628, 20.662], [0.957, 9.254, 20.82], [6.355, 4.532, 20.786], [1.043, 0.674, 20.743], [3.623, 8.295, 20.891]]}, "structure_relaxed_in_r2scan": {"lattice_angstrom": [[8.027, 0.0, 0.0], [0.0, 11.351, 0.0], [2.641, -3.887, 39.517]], "species": ["Sn", "Sn", "Sn", "Pt", "Sn", "Sn", "Pt", "Sn", "Pt", "Sn", "Pt", "Pt", "Sn", "Sn", "Sn", "Sn", "Pt", "Ge", "Ge", "Ge", "Ge", "Ge", "Ge", "Ge", "Ge", "Ge", "Ge", "Ge", "Ge", "Ge", "Ge", "Ge", "Ge", "Ge", "Ge", "Ge", "Ge", "Ge", "Ge", "Ge", "Ge", "Ge", "Ge", "Ge", "Ge", "Ge", "Ge", "Ge", "Ge", "Ge", "Ge", "Ge", "Ge", "Ge", "Ge", "Ge", "Ge", "Ge", "Ge", "Ge", "Ge", "Ge", "Ge", "Ge", "Ge", "Ge", "Ge", "Ge", "Ge", "Ge", "Ge", "Ge", "Ge", "Ge", "Ge", "Ge", "Ge", "Ge", "Ge", "Ge", "Ge", "Ge", "Ge", "Ge", "Ge", "Ge", "Ge", "Ge", "Ge", "Ge", "Ge", "Ge", "Ge", "Ge", "Ge", "Ge", "Ge", "Ge", "Ge", "Ge", "Ge", "Ge", "Ge", "Ge", "Ge", "Ge", "Ge", "Ge", "Ge", "Ge", "Ge", "Ge", "Ge", "Ge", "Ge", "Ge", "Ge", "Ge", "Ge", "Ge", "Ge", "Pt", "Sn", "Sn", "Sn", "Sn", "Pt", "Pt", "Pt", "Sn", "Sn", "Sn", "Pt", "Pt", "Sn", "Sn", "Sn", "Sn", "Sn", "Sn", "Sn", "Sn", "Sn", "Pt", "Pt", "Pt", "Sn", "Sn", "Sn", "Sn", "Sn", "Sn", "Pt", "Pt", "Pt"], "cartesian_positions_angstrom": [[2.301, 7.314, -16.68], [7.615, 11.22, -16.447], [5.042, 3.602, -16.461], [2.444, 4.592, -16.611], [4.954, 9.29, -16.396], [7.822, 5.391, -16.435], [7.578, 8.214, -16.448], [2.206, 1.884, -16.213], [4.971, 0.797, -16.333], [1.059, 9.348, -14.561], [3.433, 8.184, -14.394], [6.42, 4.628, -14.363], [6.631, 1.84, -14.244], [3.643, 5.472, -14.282], [6.15, 7.291, -14.209], [3.653, 11.214, -14.142], [1.053, 0.669, -14.032], [1.6, 2.512, -12.32], [7.823, 4.293, -12.272], [3.688, 3.964, -12.078], [2.283, 8.53, -12.031], [0.35, 10.233, -12.036], [6.354, 8.724, -11.98], [5.861, 2.794, -11.912], [4.252, 10.0, -11.868], [8.006, 5.623, -10.169], [3.981, 5.6, -10.165], [6.034, 7.082, -10.123], [1.999, 7.036, -10.094], [1.967, 1.519, -10.047], [0.043, 0.056, -9.902], [6.017, 1.404, -9.914], [3.979, 0.086, -9.917], [1.995, 8.468, -8.064], [0.018, 4.299, -8.065], [5.983, 8.466, -8.062], [4.036, 4.294, -8.055], [2.024, 2.887, -8.019], [3.984, 9.909, -8.008], [8.006, 9.873, -8.006], [6.044, 2.884, -7.984], [6.02, 7.095, -6.02], [6.02, 1.419, -6.02], [2.007, 7.095, -6.02], [2.007, 1.419, -6.02], [0.0, 0.0, -6.02], [0.0, 5.676, -6.02], [4.013, 0.0, -6.02], [4.013, 5.676, -6.02], [0.0, 9.932, -4.013], [0.0, 4.257, -4.013], [4.013, 9.932, -4.013], [4.013, 4.257, -4.013], [2.007, 2.838, -4.013], [2.007, 8.514, -4.013], [6.02, 2.838, -4.013], [6.02, 8.514, -4.013], [2.007, 1.419, -2.007], [2.007, 7.095, -2.007], [6.02, 1.419, -2.007], [6.02, 7.095, -2.007], [4.013, 5.676, -2.007], [4.013, 0.0, -2.007], [0.0, 5.676, -2.007], [0.0, 0.0, -2.007], [4.013, 4.257, 0.0], [4.013, 9.932, 0.0], [0.0, 4.257, 0.0], [0.0, 9.932, 0.0], [6.02, 8.514, 0.0], [6.02, 2.838, 0.0], [2.007, 8.514, 0.0], [2.007, 2.838, 0.0], [6.02, 7.095, 2.007], [6.02, 1.419, 2.007], [2.007, 7.095, 2.007], [2.007, 1.419, 2.007], [0.0, 0.0, 2.007], [0.0, 5.676, 2.007], [4.013, 0.0, 2.007], [4.013, 5.676, 2.007], [0.0, 9.932, 4.013], [0.0, 4.257, 4.013], [4.013, 9.932, 4.013], [4.013, 4.257, 4.013], [2.007, 2.838, 4.013], [2.007, 8.514, 4.013], [6.02, 2.838, 4.013], [6.02, 8.514, 4.013], [2.007, 1.419, 6.02], [2.007, 7.095, 6.02], [6.02, 1.419, 6.02], [6.02, 7.095, 6.02], [4.013, 5.676, 6.02], [4.013, 0.0, 6.02], [0.0, 5.676, 6.02], [0.0, 0.0, 6.02], [8.008, 9.912, 8.012], [2.025, 2.86, 8.013], [3.996, 9.891, 8.015], [6.037, 2.882, 8.015], [0.024, 4.296, 8.057], [1.983, 8.475, 8.058], [4.024, 4.288, 8.058], [6.008, 8.483, 8.057], [7.995, 0.067, 9.945], [2.044, 1.355, 9.951], [4.076, 11.304, 10.004], [5.964, 1.471, 10.004], [7.984, 5.655, 10.132], [2.044, 7.114, 10.135], [4.019, 5.662, 10.125], [6.011, 7.109, 10.123], [0.189, 9.911, 11.876], [1.812, 2.86, 11.886], [7.653, 3.988, 11.987], [2.381, 8.792, 11.986], [3.845, 4.283, 12.169], [6.195, 8.479, 12.172], [4.425, 10.26, 12.236], [5.617, 2.504, 12.24], [5.021, 0.706, 13.941], [2.295, 7.266, 14.152], [7.725, 5.5, 14.155], [7.512, 11.067, 14.134], [2.534, 1.7, 14.143], [7.628, 8.198, 14.226], [2.389, 4.564, 14.201], [1.009, 0.707, 16.187], [3.834, 10.875, 16.06], [6.207, 1.896, 16.051], [6.219, 7.413, 16.295], [6.416, 4.627, 16.406], [3.58, 8.139, 16.41], [3.77, 5.334, 16.3], [0.982, 3.53, 16.29], [1.002, 9.238, 16.297], [2.281, 7.286, 18.619], [5.02, 3.526, 18.559], [7.663, 11.147, 18.396], [7.716, 5.518, 18.608], [2.394, 1.581, 18.407], [4.985, 9.229, 18.578], [2.312, 4.416, 18.571], [5.04, 0.712, 18.363], [7.663, 8.32, 18.598], [6.267, 7.401, 20.918], [0.965, 3.455, 20.8], [3.687, 11.077, 20.724], [3.622, 5.437, 20.822], [6.41, 1.612, 20.669], [0.956, 9.244, 20.85], [6.355, 4.548, 20.791], [1.04, 0.676, 20.736], [3.619, 8.279, 20.899]]}}, {"contact_face": "(111)", "contact_strains_percent": [1.1, -0.9], "area_angstrom2": 91.1, "formula": "Ge99Pt21Sn38", "electron_barrier_eV": 0.7, "hole_barrier_eV": -0.05, "interface_energy_J_per_m2": 0.75, "k_mesh": [4, 2, 1], "largest_force_eV_per_angstrom": 0.057, "relaxation_settled": true, "thickest_mixed_layer_angstrom": 1.0, "contact_atoms": 59, "contact_atoms_over_3.6_angstrom_from_the_semiconductors": 39, "structure_from_the_learned_potential": {"lattice_angstrom": [[-8.027, 0.0, 0.0], [-4.013, -11.351, 0.0], [-2.026, 3.5, 40.124]], "species": ["Sn", "Sn", "Sn", "Sn", "Sn", "Pt", "Pt", "Pt", "Pt", "Pt", "Sn", "Sn", "Sn", "Sn", "Sn", "Ge", "Ge", "Ge", "Ge", "Ge", "Ge", "Ge", "Ge", "Ge", "Ge", "Ge", "Ge", "Ge", "Ge", "Ge", "Ge", "Ge", "Ge", "Ge", "Ge", "Ge", "Ge", "Ge", "Ge", "Ge", "Ge", "Ge", "Ge", "Ge", "Ge", "Ge", "Ge", "Ge", "Ge", "Ge", "Ge", "Ge", "Ge", "Ge", "Ge", "Ge", "Ge", "Ge", "Ge", "Ge", "Ge", "Ge", "Ge", "Ge", "Ge", "Ge", "Ge", "Ge", "Ge", "Ge", "Ge", "Ge", "Ge", "Ge", "Ge", "Ge", "Ge", "Ge", "Ge", "Ge", "Ge", "Ge", "Ge", "Ge", "Ge", "Ge", "Ge", "Ge", "Ge", "Ge", "Ge", "Ge", "Ge", "Ge", "Ge", "Ge", "Ge", "Ge", "Ge", "Ge", "Ge", "Ge", "Ge", "Ge", "Ge", "Ge", "Ge", "Ge", "Ge", "Ge", "Pt", "Ge", "Ge", "Ge", "Ge", "Sn", "Sn", "Sn", "Pt", "Pt", "Pt", "Pt", "Pt", "Sn", "Sn", "Sn", "Sn", "Sn", "Sn", "Sn", "Sn", "Sn", "Sn", "Pt", "Pt", "Pt", "Pt", "Pt", "Sn", "Sn", "Sn", "Sn", "Sn", "Sn", "Sn", "Sn", "Sn", "Sn", "Pt", "Pt", "Pt", "Pt", "Pt", "Sn", "Sn", "Sn", "Sn", "Sn"], "cartesian_positions_angstrom": [[-1.224, -2.985, -16.08], [-5.358, -0.808, -16.054], [-5.148, -5.401, -16.023], [-5.323, -9.928, -15.988], [-9.446, -7.499, -15.956], [-8.018, -9.809, -15.327], [-3.861, -3.059, -15.34], [-7.953, -5.303, -15.225], [-4.083, -7.731, -14.995], [-8.004, -0.809, -14.804], [-6.47, -3.231, -14.341], [-2.836, -0.7, -14.237], [-6.73, -7.568, -14.21], [-10.525, -9.876, -14.125], [-2.191, -4.698, -13.755], [-3.414, -6.833, -12.66], [-8.039, -1.271, -12.257], [-9.747, -8.528, -11.93], [-5.988, -2.626, -11.844], [-3.839, -1.431, -11.849], [-1.846, -2.896, -11.834], [-7.375, -7.839, -11.622], [-3.932, -5.788, -10.279], [-4.194, -11.172, -10.212], [-6.228, -9.655, -10.137], [-7.844, -5.848, -10.095], [-5.921, -4.306, -10.06], [-1.873, -4.428, -9.979], [-10.124, -9.921, -9.982], [-8.058, -11.275, -9.942], [-8.067, -1.342, -8.144], [-4.012, -7.06, -8.104], [-6.035, -2.833, -8.058], [-1.974, -2.886, -8.039], [-3.992, -1.446, -8.015], [-10.04, -8.487, -8.0], [-7.995, -7.098, -7.991], [-6.004, -8.497, -7.994], [-10.033, -9.932, -6.02], [-6.02, -9.932, -6.02], [-6.02, -4.257, -6.02], [-2.007, -4.257, -6.02], [-8.027, -5.676, -6.02], [-4.013, -5.676, -6.02], [-8.027, -11.351, -6.02], [-4.013, -11.351, -6.02], [-8.027, -7.095, -4.013], [-4.013, -7.095, -4.013], [-4.013, -1.419, -4.013], [-8.027, -1.419, -4.013], [-6.02, -2.838, -4.013], [-2.007, -2.838, -4.013], [-6.02, -8.514, -4.013], [-10.033, -8.514, -4.013], [-6.02, -4.257, -2.007], [-2.007, -4.257, -2.007], [-6.02, -9.932, -2.007], [-10.033, -9.932, -2.007], [-8.027, -11.351, -2.007], [-4.013, -11.351, -2.007], [-4.013, -5.676, -2.007], [-8.027, -5.676, -2.007], [-4.013, -1.419, 0.0], [-8.027, -1.419, 0.0], [-4.013, -7.095, 0.0], [-8.027, -7.095, 0.0], [-6.02, -8.514, 0.0], [-10.033, -8.514, 0.0], [-2.007, -2.838, 0.0], [-6.02, -2.838, 0.0], [-6.02, -9.932, 2.007], [-10.033, -9.932, 2.007], [-2.007, -4.257, 2.007], [-6.02, -4.257, 2.007], [-4.013, -5.676, 2.007], [-8.027, -5.676, 2.007], [-4.013, -11.351, 2.007], [-8.027, -11.351, 2.007], [-4.013, -7.095, 4.013], [-8.027, -7.095, 4.013], [-8.027, -1.419, 4.013], [-4.013, -1.419, 4.013], [-2.007, -2.838, 4.013], [-6.02, -2.838, 4.013], [-10.033, -8.514, 4.013], [-6.02, -8.514, 4.013], [-2.007, -4.257, 6.02], [-6.02, -4.257, 6.02], [-10.033, -9.932, 6.02], [-6.02, -9.932, 6.02], [-4.013, -11.351, 6.02], [-8.027, -11.351, 6.02], [-8.027, -5.676, 6.02], [-4.013, -5.676, 6.02], [-6.018, -8.48, 7.974], [-6.001, -2.816, 7.987], [-4.002, -7.115, 8.005], [-10.008, -8.536, 8.065], [-8.027, -1.435, 8.082], [-3.979, -1.386, 8.044], [-8.053, -7.042, 8.115], [-2.038, -2.896, 8.098], [-6.14, -4.307, 9.903], [-5.783, -9.857, 9.971], [-4.286, -5.952, 10.145], [-7.834, -11.328, 10.101], [-11.867, -11.37, 10.119], [-9.877, -9.87, 10.165], [-8.202, -5.584, 10.193], [-2.367, -4.232, 10.229], [-3.363, -2.09, 11.414], [-4.876, -8.191, 11.638], [-5.766, -2.815, 11.794], [-10.521, -8.704, 12.356], [-7.569, -1.117, 12.394], [-7.362, -6.33, 12.717], [-7.404, -11.053, 12.9], [-3.066, -4.19, 13.048], [-6.141, -8.592, 13.763], [-9.898, -6.535, 13.779], [-10.063, -10.825, 13.814], [-1.737, -1.747, 13.806], [-5.73, -4.262, 13.848], [-8.379, -3.997, 14.608], [-4.598, -10.719, 14.63], [-4.509, -6.585, 14.663], [-4.688, -1.826, 14.711], [-8.655, -8.69, 14.785], [-5.88, -4.179, 16.597], [-1.928, -1.814, 16.513], [-10.006, -10.926, 16.602], [-5.996, -8.637, 16.596], [-9.934, -6.344, 16.54], [-4.566, -6.413, 17.537], [-8.591, -4.096, 17.469], [-4.598, -1.848, 17.542], [-4.633, -10.909, 17.508], [-8.646, -8.639, 17.585], [-7.275, -1.846, 18.427], [-7.288, -10.926, 18.448], [-3.264, -8.657, 18.464], [-7.271, -6.372, 18.46], [-3.229, -4.108, 18.448], [-4.642, -6.365, 20.321], [-8.639, -4.111, 20.302], [-4.618, -1.843, 20.332], [-4.632, -10.931, 20.31], [-8.652, -8.64, 20.352], [-3.319, -8.642, 21.259], [-7.304, -6.385, 21.276], [-3.307, -4.089, 21.27], [-7.277, -1.866, 21.238], [-7.27, -10.907, 21.248], [-5.969, -4.148, 22.247], [-1.898, -1.854, 22.182], [-9.965, -10.928, 22.093], [-5.96, -8.621, 22.251], [-9.995, -6.339, 22.122]]}, "structure_relaxed_in_r2scan": {"lattice_angstrom": [[-8.027, 0.0, 0.0], [-4.013, -11.351, 0.0], [-2.001, 3.479, 40.091]], "species": ["Sn", "Sn", "Sn", "Sn", "Sn", "Pt", "Pt", "Pt", "Pt", "Pt", "Sn", "Sn", "Sn", "Sn", "Sn", "Ge", "Ge", "Ge", "Ge", "Ge", "Ge", "Ge", "Ge", "Ge", "Ge", "Ge", "Ge", "Ge", "Ge", "Ge", "Ge", "Ge", "Ge", "Ge", "Ge", "Ge", "Ge", "Ge", "Ge", "Ge", "Ge", "Ge", "Ge", "Ge", "Ge", "Ge", "Ge", "Ge", "Ge", "Ge", "Ge", "Ge", "Ge", "Ge", "Ge", "Ge", "Ge", "Ge", "Ge", "Ge", "Ge", "Ge", "Ge", "Ge", "Ge", "Ge", "Ge", "Ge", "Ge", "Ge", "Ge", "Ge", "Ge", "Ge", "Ge", "Ge", "Ge", "Ge", "Ge", "Ge", "Ge", "Ge", "Ge", "Ge", "Ge", "Ge", "Ge", "Ge", "Ge", "Ge", "Ge", "Ge", "Ge", "Ge", "Ge", "Ge", "Ge", "Ge", "Ge", "Ge", "Ge", "Ge", "Ge", "Ge", "Ge", "Ge", "Ge", "Ge", "Ge", "Ge", "Pt", "Ge", "Ge", "Ge", "Ge", "Sn", "Sn", "Sn", "Pt", "Pt", "Pt", "Pt", "Pt", "Sn", "Sn", "Sn", "Sn", "Sn", "Sn", "Sn", "Sn", "Sn", "Sn", "Pt", "Pt", "Pt", "Pt", "Pt", "Sn", "Sn", "Sn", "Sn", "Sn", "Sn", "Sn", "Sn", "Sn", "Sn", "Pt", "Pt", "Pt", "Pt", "Pt", "Sn", "Sn", "Sn", "Sn", "Sn"], "cartesian_positions_angstrom": [[-1.247, -2.976, -16.054], [-5.356, -0.811, -16.034], [-5.167, -5.386, -16.005], [-5.334, -9.921, -15.954], [-9.422, -7.5, -15.958], [-8.021, -9.811, -15.346], [-3.876, -3.058, -15.353], [-7.95, -5.28, -15.236], [-4.062, -7.72, -15.006], [-8.004, -0.803, -14.81], [-6.499, -3.206, -14.319], [-2.832, -0.689, -14.212], [-6.714, -7.555, -14.184], [-10.531, -9.864, -14.112], [-2.208, -4.681, -13.74], [-3.402, -6.848, -12.645], [-8.029, -1.253, -12.242], [-9.737, -8.54, -11.916], [-5.983, -2.631, -11.818], [-3.814, -1.454, -11.829], [-1.815, -2.892, -11.806], [-7.368, -7.834, -11.595], [-3.938, -5.792, -10.267], [-4.199, -11.16, -10.203], [-6.233, -9.659, -10.112], [-7.845, -5.857, -10.072], [-5.921, -4.316, -10.046], [-1.869, -4.452, -9.974], [-10.116, -9.931, -9.967], [-8.054, -11.285, -9.94], [-8.074, -1.35, -8.145], [-4.01, -7.07, -8.093], [-6.039, -2.831, -8.059], [-1.975, -2.89, -8.044], [-3.996, -1.452, -8.02], [-10.035, -8.491, -7.995], [-7.993, -7.109, -7.976], [-6.001, -8.499, -7.98], [-10.033, -9.932, -6.02], [-6.02, -9.932, -6.02], [-6.02, -4.257, -6.02], [-2.007, -4.257, -6.02], [-8.027, -5.676, -6.02], [-4.013, -5.676, -6.02], [-8.027, -11.351, -6.02], [-4.013, -11.351, -6.02], [-8.027, -7.095, -4.013], [-4.013, -7.095, -4.013], [-4.013, -1.419, -4.013], [-8.027, -1.419, -4.013], [-6.02, -2.838, -4.013], [-2.007, -2.838, -4.013], [-6.02, -8.514, -4.013], [-10.033, -8.514, -4.013], [-6.02, -4.257, -2.007], [-2.007, -4.257, -2.007], [-6.02, -9.932, -2.007], [-10.033, -9.932, -2.007], [-8.027, -11.351, -2.007], [-4.013, -11.351, -2.007], [-4.013, -5.676, -2.007], [-8.027, -5.676, -2.007], [-4.013, -1.419, 0.0], [-8.027, -1.419, 0.0], [-4.013, -7.095, 0.0], [-8.027, -7.095, 0.0], [-6.02, -8.514, 0.0], [-10.033, -8.514, 0.0], [-2.007, -2.838, 0.0], [-6.02, -2.838, 0.0], [-6.02, -9.932, 2.007], [-10.033, -9.932, 2.007], [-2.007, -4.257, 2.007], [-6.02, -4.257, 2.007], [-4.013, -5.676, 2.007], [-8.027, -5.676, 2.007], [-4.013, -11.351, 2.007], [-8.027, -11.351, 2.007], [-4.013, -7.095, 4.013], [-8.027, -7.095, 4.013], [-8.027, -1.419, 4.013], [-4.013, -1.419, 4.013], [-2.007, -2.838, 4.013], [-6.02, -2.838, 4.013], [-10.033, -8.514, 4.013], [-6.02, -8.514, 4.013], [-2.007, -4.257, 6.02], [-6.02, -4.257, 6.02], [-10.033, -9.932, 6.02], [-6.02, -9.932, 6.02], [-4.013, -11.351, 6.02], [-8.027, -11.351, 6.02], [-8.027, -5.676, 6.02], [-4.013, -5.676, 6.02], [-6.052, -8.494, 7.981], [-6.001, -2.814, 7.983], [-4.019, -7.138, 8.006], [-10.02, -8.539, 8.06], [-8.025, -1.435, 8.084], [-3.984, -1.397, 8.013], [-8.075, -7.043, 8.104], [-2.038, -2.886, 8.09], [-6.156, -4.306, 9.89], [-5.809, -9.867, 9.998], [-4.33, -5.974, 10.139], [-7.892, -11.335, 10.065], [-11.898, -11.378, 10.125], [-9.913, -9.867, 10.158], [-8.225, -5.573, 10.172], [-2.439, -4.264, 10.189], [-3.378, -2.058, 11.378], [-4.87, -8.173, 11.63], [-5.763, -2.842, 11.792], [-10.522, -8.694, 12.359], [-7.544, -1.123, 12.381], [-7.365, -6.357, 12.685], [-7.364, -11.039, 12.906], [-3.042, -4.192, 13.019], [-6.123, -8.575, 13.786], [-9.897, -6.541, 13.798], [-10.046, -10.824, 13.827], [-1.715, -1.748, 13.811], [-5.701, -4.259, 13.867], [-8.379, -4.017, 14.598], [-4.584, -10.728, 14.621], [-4.514, -6.56, 14.676], [-4.645, -1.816, 14.701], [-8.644, -8.689, 14.795], [-5.856, -4.163, 16.586], [-1.893, -1.807, 16.51], [-9.976, -10.927, 16.588], [-5.97, -8.641, 16.585], [-9.91, -6.326, 16.521], [-4.552, -6.396, 17.547], [-8.563, -4.086, 17.466], [-4.557, -1.829, 17.53], [-4.603, -10.887, 17.508], [-8.628, -8.621, 17.598], [-7.258, -1.83, 18.418], [-7.268, -10.923, 18.458], [-3.246, -8.636, 18.463], [-7.258, -6.359, 18.462], [-3.219, -4.096, 18.439], [-4.632, -6.359, 20.313], [-8.623, -4.103, 20.288], [-4.608, -1.837, 20.318], [-4.62, -10.92, 20.295], [-8.639, -8.642, 20.36], [-3.312, -8.623, 21.265], [-7.288, -6.38, 21.274], [-3.317, -4.086, 21.249], [-7.284, -1.855, 21.222], [-7.255, -10.91, 21.256], [-5.968, -4.133, 22.256], [-1.908, -1.849, 22.16], [-9.966, -10.919, 22.076], [-5.955, -8.616, 22.294], [-9.988, -6.315, 22.104]]}}], "notes_on_the_results": {"notes": ["at hole barriers under 0.02 eV the Fermi level is inside r²SCAN's own valence band, whose holes may hold the barrier up", "the search could add or remove atoms at the chemical potentials given, as if from a reservoir, and the interface energy includes what that gained; had the two crystals been their only source, with pure elements left over, the same cells would give 0.83 J/m², or less if those elements reacted in turn"]}, "run_times": ["structure search with the learned potential PET-MAD, 2 runs (155 to 158 atoms): 619 to 723 s each on 16 vCPUs (AMD EPYC).", "r²SCAN relaxation in our DFT code, 2 runs (155 to 158 atoms): 258 to 269 s each on 16 vCPUs (Intel Xeon).", "r²SCAN single point in our DFT code (155 atoms): 167 s on 60 vCPUs (AMD EPYC).", "r²SCAN single point in our DFT code (158 atoms): 104 s on 60 vCPUs (Intel Xeon)."]}